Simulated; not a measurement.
{"formula": "Cu3MgO4", "space_group": "Pmm2", "property": "Bader charges", "method": {"name": "r²SCAN+U (U = 3 eV on Cu), with Bader's analysis of the density", "program": "our DFT code", "known_error": "In our tests on over 100 crystals, our DFT code's and VASP's mean charges of an element differed by 0.01 e in the median, and by about 0.3 e at most, in perchlorates, where our DFT code's match a calculation with all the electrons."}, "notes": ["Sites are numbered by element in the order of the structure's list, and are given only where an element's atoms differ by 0.05 e or more.", "A Bader charge is not an oxidation state: in a salt it's usually smaller, and in an alloy it also counts how the atoms share the space.", "Our own script averages the atoms' charges, and gives any maximum of the density on a bond between two like atoms of a non-metal or metalloid to those atoms.", "The remaining notes are on the crystal's structure and ground state.", "In our tests on ten oxides and oxychlorides of divalent Cu, the gap in r²SCAN with a U missed measured ones by 0.4 eV on average, and was from 1.0 too narrow to 0.4 too wide.", "r²SCAN+U can choose the wrong magnetic order, or give one to a crystal that really has none."], "values": {"mean_charges_e": {"Cu": 1.15, "Mg": 1.76, "O": -1.3}, "charges_of_unlike_sites_e": {"Cu1": 1.23, "Cu2": 1.14, "Cu3": 1.14, "Cu4": 1.16, "Cu5": 1.14, "O1": -1.18, "O2": -1.37, "O3": -1.19, "O4": -1.37, "O5": -1.33, "O6": -1.33, "O7": -1.33}, "mean_basin_volumes_Å3": {"Cu": 9.5, "Mg": 4.5, "O": 11.6}}, "structure": {"cell": {"a": 3.974, "b": 18.773, "c": 3.195}, "sites": [["Cu", "1a", 0, 0, 0], ["Cu", "2g", 0, 0.1686, 0.1819], ["Cu", "2g", 0, 0.332, 0.1832], ["Cu", "2h", 0.5, 0.083, 0.5468], ["Cu", "2h", 0.5, 0.4183, 0.5289], ["Mg", "1b", 0, 0.5, 0.9847], ["Mg", "2h", 0.5, 0.2504, 0.7274], ["O", "1c", 0.5, 0, 0.9134], ["O", "1d", 0.5, 0.5, 0.8948], ["O", "2g", 0, 0.0797, 0.4929], ["O", "2g", 0, 0.2504, 0.8167], ["O", "2g", 0, 0.4232, 0.4732], ["O", "2h", 0.5, 0.173, 0.2422], ["O", "2h", 0.5, 0.327, 0.2389]], "relaxed_in": "r²SCAN+U (U = 3 eV on Cu)", "starting_structure": "a calculated one from the Alexandria database"}, "ground_state": {"method": "r²SCAN+U", "program": "our DFT code", "energy_above_hull_meV_per_atom": 39, "magnetic_order": "antiferromagnetic"}, "run_times": {"this_property": ["Our DFT code, r²SCAN+U single point with Bader charges (48 atoms, 96 k-points, spin-polarised): 2.1 min on 16 vCPUs (AMD EPYC)."]}}